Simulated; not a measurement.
{"formula": "Sr2Cu(PO4)2", "space_group": "C2/m", "property": "a calculation that gave no result", "of": {"calculation": "magnetocrystalline anisotropy", "settings": {"functional": "r2SCAN", "self-consistent": false}}, "method": {"name": "magnetocrystalline anisotropy, for the crystal as relaxed in r²SCAN+U (U = 3 eV on Cu)", "program": "dft"}, "notes": ["The remaining notes are on the crystal's structure and ground state.", "In our tests on ten oxides and oxychlorides of divalent Cu, the gap in r²SCAN with a U missed measured ones by 0.4 eV on average, and was from 1.0 too narrow to 0.4 too wide.", "r²SCAN+U can choose the wrong magnetic order, or give one to a crystal that really has none."], "structure": {"cell": {"a": 11.537, "b": 5.084, "c": 6.573, "beta": 106.52}, "sites": [["Sr", "4i", 0.3285, 0, 0.2838], ["Cu", "2a", 0, 0, 0], ["P", "4i", 0.3575, 0, 0.7913], ["O", "4i", 0.2289, 0, 0.6395], ["O", "4i", 0.4511, 0, 0.6698], ["O", "8j", 0.1303, 0.255, 0.0609]], "relaxed_in": "r²SCAN+U (U = 3 eV on Cu)", "starting_structure": "a calculated one from the Open Quantum Materials Database"}, "ground_state": {"method": "r²SCAN+U", "program": "dft", "energy_above_hull_meV_per_atom": 0, "magnetic_order": "antiferromagnetic"}, "notes_on_the_results": {"notes": ["The anisotropy is not settled, since second variation couldn't be solved, and self-consistent runs alone aren't made for an order of so low a symmetry. The finest k-mesh has 32 points, with a smearing of 0.05 eV.", "The remaining notes are on the crystal's structure and ground state.", "The crystal's relaxation began in space group P-1 with 13 atoms in the primitive cell, and ended within 0.03 Å of the higher symmetry of space group C2/m."]}, "run_times": {"this_calculation": ["r²SCAN single point with force-theorem magnetic anisotropy, stopped by an error (26 atoms, 32 k-points, spin-polarised): 51 s on 16 vCPUs (AMD EPYC).", "r²SCAN single point (26 atoms, 32 k-points, spin-polarised): 22 s on 16 vCPUs (AMD EPYC).", "pymatgen, Ewald sums of magnetic dipoles: 1 s on 4 vCPUs (AMD EPYC).", "Together these used 20 vCPU-minutes."]}}